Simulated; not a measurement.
{"formula": "Rb2CaCuF6", "space_group": "P4/mmm", "property": "effective masses", "method": {"name": "r²SCAN without spin–orbit coupling or phonons, as the bare bands' conductivity masses, averaged over each edge's carriers at 300 K", "program": "The DFT code and BoltzTraP2 26.3.1"}, "notes": ["A carrier's mass is the harmonic mean over directions.", "The distance to the next band is the least at one k-point, among the states within 0.1 eV of the edge.", "The masses are averaged over magnetic domains.", "The moments are held in their order, which a real crystal may have lost at 300 K. Another order, even of nearly the same energy, can halve or double a heavy mass.", "Values are capped at 50 mₑ. A heavier mass is only rough, and the interpolation's noise can make it far too light.", "The remaining notes are on the crystal's structure and ground state.", "r²SCAN can choose the wrong magnetic order, or give one to a crystal that really has none."], "caution": "Some of these results are doubtful; see the notes after them.", "values": {"electron_mass_mₑ": "over 50", "electron_masses_by_direction_mₑ": {"in the ab plane": "over 50", "along c": "over 50"}, "electron_density_of_states_mass_mₑ": 32, "effective_density_of_conduction_states_at_300_K_per_cm3": 4.6e+21, "distance_to_the_next_conduction_band_of_its_spin_eV": 3.4, "hole_mass_mₑ": 3.0, "hole_masses_by_direction_mₑ": {"in the ab plane": 32, "along c": 1.1}, "hole_density_of_states_mass_mₑ": 7.7, "effective_density_of_valence_states_at_300_K_per_cm3": 5.4e+20, "distance_to_the_next_valence_band_of_its_spin_eV": 1.24}, "structure": {"cell": {"a": 5.893, "c": 4.477}, "sites": [["Rb", "2e", 0, 0.5, 0.5], ["Ca", "1a", 0, 0, 0], ["Cu", "1c", 0.5, 0.5, 0], ["F", "1b", 0, 0, 0.5], ["F", "1d", 0.5, 0.5, 0.5], ["F", "4j", 0.2664, 0.2664, 0]], "relaxed_in": "r²SCAN", "starting_structure": "a calculated one, made by putting other elements into a structure from the Materials Project or the Crystallography Open Database and relaxing it with the learned potential PET-OMat"}, "ground_state": {"method": "r²SCAN", "program": "dft", "energy_above_hull_meV_per_atom": 29, "magnetic_order": "antiferromagnetic", "kind_of_order_is_decided_in_this_method": false}, "notes_on_the_results": {"notes": ["Electrons: 280 mₑ in the ab plane and 12000 along c, with a harmonic mean of 410. Their density-of-states mass, with all bands and valleys, is 32.1 mₑ. At the edge's own wavevector, the next band of its spin lies 5.53 eV higher. Among the states within 0.1 eV of the edge, that vertical distance falls to about 3.40 eV.", "The gap of these bands, 0.88 eV, is well under HSE06's, 4.16, but HSE06 can overstate the gaps of such compounds, so either may be the nearer.", "The magnetic cell is twice as large as the crystal's primitive cell. That folds the bands, so the next band can be the same one, brought from another wavevector.", "The remaining notes are on the crystal's structure and ground state.", "The magnetic order is undecided, since the lowest states are too close to rank with confidence.", "The gap depends on the order: in r²SCAN and on the same k-points, another state, with a net moment of 1.0 μB per formula unit, has a gap that is 0.36 eV narrower.", "Without a U, the gap in r²SCAN of a compound with moments on an open d shell can be several times too narrow."], "on_the_method": {"known_error": "We have no test on magnets or on bands as narrow as its electrons' and holes', whose masses depend strongly on the functional, and whose real carriers often hop as small polarons."}}, "run_times": {"this_property": ["r²SCAN single point with band energies, 6 runs (20 atoms, 192 k-points, spin-polarised): from 36 s (bands at 42 k-points) to 2.0 min (bands at 247 k-points) on 16 vCPUs (Intel Xeon), summing to 6.5 min.", "BoltzTraP2, band interpolation and Boltzmann transport (20 atoms, 4 bands, 502 irreducible k-points): 4 s on 4 vCPUs (Intel Xeon).", "Together these used 1.8 vCPU-hours."]}}